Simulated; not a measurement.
{"material": "amorphous SiO₂/largely crystalline HfO₂ with an oxide layer of 50% Ga and 50% Mo", "family": "dipole layers between amorphous silica and largely crystalline hafnia", "design": {"dopant": "Ga", "codopant": "Mo", "share": 50}, "added_cations_1e14_per_cm2": {"Ga": 3.63, "Mo": 3.63}, "method": "Learned potentials made this structure. NEP89 quenched the two films, and PET-MAD relaxed them, and then, with every mass set to 25 u, melted the middle of the stack at 5000 K, held it at 3200 K for 4.5 ps, cooled it to 1400 K in 9 ps and then to 100 K, and relaxed it. r²SCAN at 500 eV (PAW, Γ point, dipole correction) then relaxed it for up to 12 steps, towards 0.12 eV/Å. Atoms tagged 0 stayed where the potentials put them, and those tagged 2 moved as one body. The undoped stacks' and crystalline oxides' values were calculated beforehand in the DFT code, with the same PAW files. A threshold shift is the vacuum step of a blank, which is the same stack with a layer of HfO₂, less this stack's.", "check_against_measurements": "This method missed its check: for six elements, differences between mean shifts were 0.32 V off, where 0.25 was allowed and predicting no change gives 0.44. That supports a large change's direction, and not its size. The other quantities are unchecked. No measured shift was compared for Ga. No measured shift was compared for Mo.", "limits": "There is no silicon channel, gate metal or fixed charge, and the layer was put at the interface by hand. The potentials have no explicit long-range electrostatics. PET-MAD's energies favour large dipoles more than r²SCAN's do, so it probably exaggerates differences between layers. The slab's free faces can set its gap. The melt's height is fixed by an assumed volume for each oxide, which the added thickness mostly repeats.", "note": "This is one small glass. Its step scatters from glass to glass by 0.6 to 1.2 V, depending on the layer, so only the mean of many is a prediction. A state's shares are as the DFT code divides it among the atoms, and another division would give other shares.", "zero_of_the_shifts": "The blank only adds HfO₂ to HfO₂, which should shift nothing, yet its vacuum step lies 0.26 ± 0.05 V from that of the stack with no layer, for an unknown cause. So the zero of these shifts is unsure by about that much, and those from the blank were mostly more negative than the measured ones.", "threshold_shift_of_all_cells_V": {"mean": -0.004, "standard_error": 0.075, "cells": 128, "mean_from_the_stack_with_no_layer": 0.261}, "r2SCAN": {"vacuum_step_hafnia_less_silica_eV": -0.847, "slab_gap_eV": 2.156, "highest_filled_state_shares": {"O": 0.96, "Si": 0.0, "Hf": 0.04, "Ga": 0.0, "Mo": 0.0}, "lowest_empty_state_shares": {"O": 0.39, "Si": 0.02, "Hf": 0.01, "Ga": 0.0, "Mo": 0.58}, "threshold_shift_V": -1.156, "largest_force_left_eV_per_angstrom": 0.109, "dopants": {"Ga": {"effective_coordination_number": 3.79, "oxygen_bond_angstrom": 1.849, "share_of_its_oxygens_on_Si": 0.33, "share_of_its_oxygens_on_Hf": 0.42}, "Mo": {"effective_coordination_number": 4.17, "oxygen_bond_angstrom": 1.79, "share_of_its_oxygens_on_Si": 0.24, "share_of_its_oxygens_on_Hf": 0.47}}, "Si_O_Si_bridges": 44, "oxygens_on_one_Si": 8, "O_O_bonds": 0}, "structure_from_the_learned_potentials": {"cell_angstrom": [10.5, 10.5, 31.0], "elements": "O O Si O Si Si Si O O O O Si O O O O O O O Si O Si O Si O Si Si O O Si O Si O O O O O Si O O Si O Si Si O O Si O O O O Si Si O O O Si O Si O O O O O O O O Si O Si Si O Hf O O Hf O Hf O O Hf O Hf O O O O O Hf Hf O O Hf O O O O Hf O O Hf O O O O O O O Hf Hf O O O O Hf O Hf O Hf Hf O O Hf Hf Hf O O Hf O O Hf O Hf O O O O Hf O Hf O O O O Ga Ga Ga O O Mo O O O O O O O O Mo O O O Ga O Mo O O Mo O O", "tags": "01110001101101101001010101101101101111000100010111111011000110001001110122111111122221211221121121211211112212212122222112221121222221112211212111111111111111111111111111", "positions_angstrom": [[1.367, 3.552, 9.53], [2.801, 4.407, 11.488], [6.745, 5.121, 10.039], [3.32, 3.642, 14.033], [2.68, 0.043, 7.734], [1.785, 3.06, 8.033], [7.221, 2.867, 6.418], [2.209, 1.161, 14.423], [9.822, 10.115, 12.125], [1.906, 1.447, 7.966], [7.281, 10.092, 12.168], [5.052, 6.996, 11.896], [5.672, 4.278, 9.122], [6.931, 7.07, 15.45], [5.796, 7.974, 12.924], [3.459, 10.0, 9.08], [4.083, 0.6, 12.755], [0.466, 3.497, 7.108], [2.461, 7.602, 9.06], [0.195, 3.54, 12.885], [6.526, 1.433, 6.017], [0.509, 6.515, 12.987], [8.234, 2.994, 7.77], [7.058, 0.295, 10.721], [9.153, 5.465, 7.041], [3.92, 4.245, 12.649], [7.653, 2.059, 14.533], [6.089, 9.77, 7.251], [7.981, 1.636, 10.753], [8.568, 10.08, 13.129], [8.081, 5.749, 9.359], [0.527, 9.235, 11.489], [1.063, 2.534, 11.955], [5.876, 3.805, 6.631], [8.178, 3.382, 17.912], [0.275, 7.678, 11.884], [6.019, 6.349, 10.781], [2.098, 3.097, 10.866], [10.291, 7.312, 8.354], [7.688, 7.738, 7.829], [4.943, 3.433, 7.942], [9.201, 3.072, 12.639], [8.811, 6.591, 8.161], [9.366, 3.856, 6.888], [3.839, 0.305, 6.587], [3.91, 7.946, 11.156], [5.399, 0.698, 6.983], [3.146, 1.893, 10.584], [4.565, 5.702, 12.779], [4.866, 3.066, 12.04], [1.939, 6.67, 13.654], [2.201, 2.761, 14.839], [7.831, 2.82, 11.855], [5.242, 8.067, 9.041], [7.311, 4.151, 11.184], [0.737, 3.35, 14.398], [3.756, 8.474, 9.612], [8.5, 3.417, 5.499], [6.584, 8.789, 8.418], [5.536, 0.812, 10.668], [0.3, 5.056, 12.339], [1.533, 9.385, 7.438], [3.312, 3.668, 7.731], [7.314, 9.8, 9.467], [8.592, 0.759, 14.259], [0.505, 9.265, 9.831], [5.182, 1.82, 8.174], [2.783, 10.462, 13.468], [6.92, 2.359, 13.136], [4.437, 1.588, 11.524], [1.046, 8.33, 8.617], [1.816, 9.856, 12.296], [8.385, 9.677, 23.967], [4.887, 0.613, 25.494], [3.153, 1.221, 19.885], [1.452, 0.083, 20.092], [1.068, 9.324, 21.615], [5.224, 4.774, 19.489], [8.263, 9.388, 21.793], [1.403, 7.501, 16.443], [10.175, 2.568, 21.434], [10.132, 5.545, 23.685], [1.38, 4.426, 23.971], [3.135, 0.289, 23.682], [3.133, 5.536, 23.676], [9.592, 8.892, 19.575], [10.135, 0.294, 23.674], [3.516, 9.175, 19.853], [0.34, 7.95, 18.006], [6.635, 7.012, 25.067], [1.383, 0.611, 25.495], [10.112, 6.139, 18.784], [4.981, 0.293, 20.207], [1.38, 3.053, 25.445], [4.012, 5.571, 17.858], [8.427, 1.531, 21.608], [4.88, 3.055, 25.449], [8.663, 5.249, 20.049], [3.132, 3.011, 23.489], [5.068, 9.538, 21.842], [6.752, 2.713, 21.435], [8.382, 5.865, 25.501], [3.325, 9.201, 14.401], [1.51, 4.178, 21.793], [0.084, 6.299, 21.26], [1.442, 1.622, 21.66], [10.133, 8.268, 23.488], [6.634, 8.266, 23.484], [6.493, 8.17, 21.344], [10.134, 7.015, 25.073], [4.884, 5.863, 25.49], [2.797, 4.021, 19.551], [10.135, 3.018, 23.487], [8.544, 4.138, 21.858], [3.135, 7.01, 25.064], [3.134, 8.262, 23.48], [10.136, 1.761, 25.069], [6.636, 0.294, 23.677], [6.635, 1.759, 25.072], [3.13, 2.78, 21.331], [7.873, 0.103, 17.747], [8.385, 0.612, 25.495], [1.384, 9.676, 23.966], [3.134, 1.76, 25.073], [9.934, 8.113, 21.405], [4.844, 4.21, 21.511], [8.384, 8.307, 25.44], [1.16, 5.218, 20.014], [4.883, 8.304, 25.438], [8.386, 3.053, 25.442], [4.884, 4.422, 23.97], [6.635, 5.541, 23.679], [8.384, 4.428, 23.972], [9.22, 8.326, 16.678], [6.576, 9.32, 19.767], [8.018, 6.864, 21.01], [1.386, 8.305, 25.439], [4.885, 9.676, 23.966], [6.697, 1.345, 19.879], [8.343, 0.097, 20.0], [1.386, 5.864, 25.496], [4.316, 6.996, 15.358], [6.629, 3.014, 23.492], [4.988, 6.887, 20.241], [3.404, 3.661, 17.729], [5.372, 6.13, 16.631], [2.551, 7.501, 15.116], [6.503, 1.687, 15.68], [8.368, 3.327, 15.215], [3.778, 7.643, 19.056], [4.975, 3.136, 18.442], [4.657, 8.083, 17.654], [10.177, 1.04, 19.87], [6.116, 9.503, 15.642], [2.417, 2.99, 16.419], [10.208, 3.834, 19.854], [6.697, 5.689, 18.043], [4.923, 1.709, 21.66], [8.652, 7.395, 15.304], [2.054, 6.965, 19.166], [6.017, 4.471, 15.932], [5.033, 0.356, 17.912], [5.133, 8.416, 14.504], [9.808, 6.564, 14.118], [6.389, 0.28, 16.85], [1.36, 9.58, 18.396], [8.522, 8.751, 14.055], [7.707, 4.413, 16.645], [8.913, 5.723, 16.349], [7.0, 4.111, 19.999]]}, "structure_after_r2SCAN": {"cell_angstrom": [10.5, 10.5, 31.0], "elements": "O O Si O Si Si Si O O O O Si O O O O O O O Si O Si O Si O Si Si O O Si O Si O O O O O Si O O Si O Si Si O O Si O O O O Si Si O O O Si O Si O O O O O O O O Si O Si Si O Hf O O Hf O Hf O O Hf O Hf O O O O O Hf Hf O O Hf O O O O Hf O O Hf O O O O O O O Hf Hf O O O O Hf O Hf O Hf Hf O O Hf Hf Hf O O Hf O O Hf O Hf O O O O Hf O Hf O O O O Ga Ga Ga O O Mo O O O O O O O O Mo O O O Ga O Mo O O Mo O O", "tags": "01110001101101101001010101101101101111000100010111111011000110001001110122111111122221211221121121211211112212212122222112221121222221112211212111111111111111111111111111", "positions_angstrom": [[1.367, 3.552, 9.53], [2.605, 4.184, 11.647], [6.746, 5.109, 10.054], [3.345, 3.46, 14.092], [2.68, 0.043, 7.734], [1.785, 3.06, 8.033], [7.221, 2.867, 6.418], [2.111, 1.011, 14.355], [9.738, 10.056, 12.099], [1.906, 1.447, 7.966], [7.174, 9.965, 12.141], [4.979, 6.904, 11.881], [5.672, 4.278, 9.122], [6.847, 6.811, 15.157], [5.67, 7.855, 12.963], [3.459, 10.0, 9.08], [4.024, 0.42, 12.757], [0.466, 3.497, 7.108], [2.461, 7.602, 9.06], [0.045, 3.46, 12.836], [6.526, 1.433, 6.017], [0.379, 6.406, 12.905], [8.234, 2.994, 7.77], [6.964, 0.248, 10.738], [9.153, 5.465, 7.041], [3.847, 4.081, 12.67], [7.419, 1.867, 14.63], [6.089, 9.77, 7.251], [7.833, 1.617, 10.89], [8.47, 9.986, 13.088], [8.081, 5.749, 9.359], [0.44, 9.156, 11.482], [0.724, 2.402, 11.81], [5.876, 3.805, 6.631], [8.188, 3.577, 18.158], [0.125, 7.597, 11.829], [6.009, 6.34, 10.778], [1.925, 2.939, 10.891], [10.291, 7.312, 8.354], [7.688, 7.738, 7.829], [4.943, 3.433, 7.942], [9.005, 3.076, 12.84], [8.811, 6.591, 8.161], [9.366, 3.856, 6.888], [3.839, 0.305, 6.587], [3.882, 7.903, 11.139], [5.399, 0.698, 6.983], [2.956, 1.709, 10.665], [4.475, 5.556, 12.675], [4.765, 2.925, 11.966], [1.812, 6.572, 13.57], [2.132, 2.6, 14.797], [7.671, 2.809, 11.989], [5.242, 8.067, 9.041], [7.254, 4.137, 11.228], [0.734, 3.273, 14.286], [3.756, 8.474, 9.612], [8.5, 3.417, 5.499], [6.584, 8.789, 8.418], [5.42, 0.688, 10.639], [0.153, 4.959, 12.231], [1.533, 9.385, 7.438], [3.312, 3.668, 7.731], [7.314, 9.8, 9.467], [8.41, 0.643, 14.225], [0.505, 9.265, 9.831], [5.182, 1.82, 8.174], [2.723, 10.278, 13.475], [6.735, 2.353, 13.257], [4.311, 1.43, 11.523], [1.046, 8.33, 8.617], [1.738, 9.692, 12.316], [8.193, 9.246, 23.98], [4.695, 0.181, 25.507], [2.961, 0.852, 19.894], [1.264, -0.319, 20.116], [0.859, 8.909, 21.616], [4.958, 4.432, 19.537], [8.071, 8.975, 21.806], [1.168, 7.23, 16.388], [9.982, 2.139, 21.455], [9.94, 5.114, 23.698], [1.188, 3.995, 23.984], [2.943, -0.142, 23.695], [2.941, 5.105, 23.689], [9.382, 8.501, 19.583], [9.943, -0.137, 23.687], [3.28, 8.819, 19.957], [0.088, 7.587, 17.986], [6.442, 6.581, 25.08], [1.19, 0.18, 25.508], [9.963, 5.759, 18.791], [4.788, -0.091, 20.243], [1.188, 2.622, 25.458], [3.732, 5.218, 17.843], [8.218, 1.12, 21.623], [4.687, 2.623, 25.462], [8.519, 4.804, 20.038], [2.94, 2.579, 23.502], [4.895, 9.127, 21.851], [6.551, 2.344, 21.438], [8.19, 5.434, 25.514], [3.224, 9.019, 14.438], [1.346, 3.783, 21.818], [-0.138, 5.867, 21.278], [1.249, 1.2, 21.694], [9.941, 7.837, 23.501], [6.441, 7.835, 23.497], [6.328, 7.768, 21.344], [9.942, 6.584, 25.086], [4.692, 5.432, 25.503], [2.665, 3.651, 19.583], [9.943, 2.587, 23.5], [8.371, 3.694, 21.847], [2.943, 6.578, 25.077], [2.942, 7.831, 23.493], [9.943, 1.33, 25.082], [6.443, -0.138, 23.69], [6.443, 1.328, 25.085], [2.931, 2.366, 21.372], [7.686, -0.12, 17.78], [8.193, 0.18, 25.508], [1.192, 9.245, 23.979], [2.942, 1.328, 25.086], [9.729, 7.694, 21.409], [4.605, 3.809, 21.541], [8.191, 7.875, 25.454], [0.993, 4.832, 20.054], [4.691, 7.873, 25.451], [8.194, 2.622, 25.456], [4.691, 3.99, 23.983], [6.443, 5.11, 23.692], [8.192, 3.997, 23.986], [8.989, 8.079, 16.675], [6.391, 8.946, 19.777], [7.83, 6.467, 20.946], [1.194, 7.874, 25.452], [4.693, 9.244, 23.979], [6.495, 0.996, 19.894], [8.146, -0.287, 20.026], [1.194, 5.433, 25.509], [4.121, 6.707, 15.332], [6.437, 2.583, 23.505], [4.778, 6.524, 20.199], [3.214, 3.296, 17.755], [5.026, 5.68, 16.58], [2.365, 7.319, 15.107], [6.223, 1.352, 15.665], [8.177, 2.959, 15.526], [3.519, 7.324, 19.085], [4.84, 2.834, 18.383], [4.245, 7.822, 17.63], [9.985, 0.641, 19.889], [6.006, 9.144, 15.759], [2.243, 2.731, 16.395], [10.098, 3.418, 19.891], [6.397, 5.439, 17.936], [4.733, 1.312, 21.69], [8.515, 7.254, 15.182], [1.842, 6.599, 19.186], [5.944, 4.274, 15.787], [4.827, 0.009, 17.955], [5.014, 8.132, 14.578], [9.695, 6.4, 14.054], [6.189, -0.007, 16.901], [1.163, 9.169, 18.426], [8.492, 8.657, 14.0], [7.578, 4.314, 16.713], [8.769, 5.543, 16.276], [6.722, 3.856, 20.09]]}, "run_times": ["melt and quench of 2 cells with the learned potential PET-MAD, 64 runs (170 atoms): 2,516 to 6,238 s each on 4 vCPUs (AMD EPYC, Intel Xeon).", "r²SCAN relaxation, 128 runs (170 atoms): 104 to 777 s each on 16 vCPUs (AMD EPYC, Intel Xeon).", "HSE06 single point, 4 runs (170 atoms): 717 to 987 s each on 16 vCPUs (AMD EPYC, Intel Xeon)."]}